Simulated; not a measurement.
{"formula": "CuInO2", "space_group": "P6_3/mmc", "property": "orbital make-up of the electronic states", "method": {"name": "r²SCAN, with Löwdin's projections of the states", "program": "our DFT code", "known_error": "In our tests on 61 crystals, our DFT code and VASP agreed within 0.05 eV on a centre and 1 point on a share nine times in ten, but another choice of orbitals often changes a share by 10 to 60% of itself, and typically moves a centre by 0.1 eV, or by 0.3 for an early metal's d and 0.7 for a metal's p."}, "notes": ["Our DFT code projects the states on free atoms' orbitals, made orthogonal by Löwdin's method, and our own script averages over energy, so counts and shares are approximate.", "A shell's centre is the mean energy of the middle 80% of its filled states, over all its element's atoms, and its marks are the means around their 10% and 90% points. Its count includes its share of the bonds, so a formally empty shell has one too.", "What a shell has below the lowest energy that is counted, as in the 2s bands of N, O and F, is left out, so its count can be short.", "Energies are from the valence-band top, and states are counted down to −12 eV, or −17 for In 5s. A shell may have gaps between its marks, so its centre is a mean and needn't be a level. Weight in a distant band can pull a mark far out, and the centre too.", "The shares of the highest filled and the lowest empty state are means over any states that are degenerate with them. Those within 0.3 eV can differ, since a flatter band nearby can outweigh that state.", "The rest of the states lies in shells that aren't named, such as most elements' outer s, or in no orbital, as between the atoms. Most metals' empty p shells aren't projected on, so their neighbours' counts and shares take in part of that weight.", "These states are calculated without spin–orbit coupling, which would split In 5p.", "The remaining notes are on the crystal's structure and ground state.", "r²SCAN binds monovalent Cu in oxides too weakly against divalent Cu and the metal, by about 0.1 eV for each Cu atom in our test against measurement. So it makes Cu₂O unstable against CuO and Cu, though the real one is stable.", "r²SCAN puts Cu's and Ag's filled d levels too high, so such a compound's gap is typically 0.8 to 1.5 eV too narrow, and can close."], "structure": {"cell": {"a": 3.307, "c": 11.545}, "sites": [["Cu", "2c", "1/3", "2/3", 0.25], ["In", "2a", 0, 0, 0], ["O", "4f", "1/3", "2/3", 0.0916]], "relaxed_in": "r²SCAN", "starting_structure": "a calculated one from the Open Quantum Materials Database"}, "values": {"filled_shells": {"Cu 3d": {"electrons_per_atom": 9.6, "centre_eV": -1.19, "lower_mark_eV": -3.1, "upper_mark_eV": -0.5}, "In 5s": {"electrons_per_atom": 0.6, "centre_eV": -6.63, "lower_mark_eV": -7.1, "upper_mark_eV": -3.4}, "In 5p": {"electrons_per_atom": 0.8, "centre_eV": -4.81, "lower_mark_eV": -6.4, "upper_mark_eV": -2.0}, "O 2p": {"electrons_per_atom": 5.0, "centre_eV": -4.39, "lower_mark_eV": -6.7, "upper_mark_eV": -2.1}}, "shares_within_0.3_eV_of_the_valence_band_top_percent": {"Cu 3d": 72, "O 2p": 12, "the rest": 15}, "shares_within_0.3_eV_of_the_conduction_band_bottom_percent": {"In 5s": 30, "Cu 3d": 28, "O 2p": 4, "In 5p": 2, "the rest": 35}, "shares_of_the_highest_filled_state_percent": {"Cu 3d": 70, "O 2p": 16, "the rest": 13}, "shares_of_the_lowest_empty_state_percent": {"Cu 3d": 33, "In 5s": 31, "the rest": 36}}, "ground_state": {"method": "r²SCAN", "program": "our DFT code", "energy_above_hull_meV_per_atom": 21, "magnetic_order": "none"}, "run_times": {"this_property": ["Our DFT code, r²SCAN single point with density of states (8 atoms, 300 k-points, 1,805-point k-mesh for the density of states): 18 s on 4 vCPUs (AMD EPYC)."]}}